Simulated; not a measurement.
{"formula": "MgNi3B2", "space_group": "P6_422", "property": "Bader charges", "method": {"name": "r²SCAN, with Bader's analysis of the density", "program": "our DFT code", "known_error": "In our tests on over 100 crystals, our DFT code's and VASP's mean charges of an element differed by 0.01 e in the median, and by about 0.3 e at most, in perchlorates, where our DFT code's match a calculation with all the electrons."}, "notes": ["Sites are numbered by element in the order of the structure's list, and are given only where an element's atoms differ by 0.05 e or more.", "A Bader charge is not an oxidation state: in a salt it's usually smaller, and in an alloy it also counts how the atoms share the space.", "Our own script averages the atoms' charges, and gives any maximum of the density on a bond between two like atoms of a non-metal or metalloid to those atoms.", "Electrons between the atoms, as in an electride, count as an atom's unless the density has a maximum there."], "structure": {"cell": {"a": 4.843, "c": 8.693}, "sites": [["Mg", "3a", 0, 0, 0], ["Ni", "3d", 0.5, 0, 0.5], ["Ni", "6f", 0.5, 0, 0.2076], ["B", "6i", 0.3868, 0.7736, 0]], "relaxed_in": "r²SCAN", "starting_structure": "a calculated one from the Materials Project"}, "values": {"mean_charges_e": {"Mg": 1.63, "Ni": -0.3, "B": -0.37}, "charges_of_unlike_sites_e": {"Ni1": -0.22, "Ni2": -0.33}, "mean_basin_volumes_Å3": {"Mg": 5.4, "Ni": 12.3, "B": 8.2}}, "ground_state": {"method": "r²SCAN", "program": "our DFT code", "energy_above_hull_meV_per_atom": 0, "magnetic_order": "none"}, "run_times": {"this_property": ["Our DFT code, r²SCAN single point with Bader charges (18 atoms, 600 k-points): 79 s on 4 vCPUs (AMD EPYC)."]}}